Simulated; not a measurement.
{"series": "MoO2I2* + B* → MoO2I* + BI*, on the clean faces of conductors", "what_changes": "the face", "about": "These values are gathered from the members' own records, and the series may have further members that aren't given here. A pair of members is compared in the methods that have both. The methods disagree on it if two put it in opposite orders, each by more than any stated margin, and it's otherwise too close to tell if one is within that margin. Signs are counted likewise. A percentage is null where the mean size is within the margin. Agreement between methods doesn't show that they're right.", "quantities": [{"quantity": "the reaction's energy, in eV", "methods_and_checks": ["Plane-wave PAW DFT. rev-vdW-DF2 made the structures and vibrations, from starts that learned potentials proposed, and r²SCAN+rVV10, optB88-vdW and RPBE are single points on those structures. optB88-vdW is close kin to rev-vdW-DF2, so their agreement shows little, and RPBE has no dispersion, so it binds large fragments too weakly. A star marks what is adsorbed. Each fragment is alone in its cell on a clean face, where a film that grows is crowded and rough. Energies are electronic, with no zero-point energy unless they say so. Against 9 binding energies of H, O and small molecules on Ru, Rh and Ir, derived from measurements, the mean absolute error was 0.33 eV (29% of the mean size) in rev-vdW-DF2, 0.49 (43%) in r²SCAN+rVV10, 0.33 (29%) in optB88-vdW and 0.29 (25%) in RPBE. In rev-vdW-DF2, all of them were too strong. RPBE's error is mostly that of NH₃ and two alkanes, which it binds too weakly or not at all. In rev-vdW-DF2, 7 differences between them of over 0.2 eV (0.61 on average) were 25% off, and 100% had the right sign. So rev-vdW-DF2 missed our pass mark (0.2 eV and 25%, with differences under 50% off and 85% right in sign). Trends between faces are barely tested. No measured case had a halogen, a precursor or a large ligand, or was on Mo or a compound. In all 26 whole reactions that were checked against tabulated enthalpies (of metal halides, carbonyls and RuO₄), all four methods put the way from the gaseous precursor to the film too far uphill, by a mean 1.6 to 1.9 eV a molecule (47% to 57% of the mean size). Their spread doesn't show this error, and how it's shared among the steps is unknown."], "members": [{"member": "Mo(110)", "note": "MoO2I* is 0.47 eV higher in rev-vdW-DF2 in the lowest pose found with no bond past the usual limit.", "rev-vdW-DF2": 0.62, "r²SCAN+rVV10": 0.8, "optB88-vdW": 0.59, "RPBE": 0.47}, {"member": "Mo(321)", "rev-vdW-DF2": 1.33, "r²SCAN+rVV10": 1.46, "optB88-vdW": 1.29, "RPBE": 1.19}], "agreement": {"margin": 0.05, "all methods but RPBE": {"on_each_member's_sign": {"agree": 2, "disagree": 0}, "on_each_pair's_order": {"agree": 1, "disagree": 0}}, "all methods": {"on_each_member's_sign": {"agree": 2, "disagree": 0}, "on_each_pair's_order": {"agree": 1, "disagree": 0}}, "r²SCAN+rVV10 against rev-vdW-DF2": {"on_each_member's_sign": {"agree": 2, "disagree": 0}, "on_each_pair's_order": {"agree": 1, "disagree": 0}, "mean_difference": 0.155, "mean_absolute_difference_as_percent_of_the_mean_size": 15.9, "mean_absolute_difference_in_changes_between_members_as_percent_of_their_mean_size": 7.0}, "optB88-vdW against rev-vdW-DF2": {"on_each_member's_sign": {"agree": 2, "disagree": 0}, "on_each_pair's_order": {"agree": 1, "disagree": 0}, "mean_difference": -0.035, "mean_absolute_difference_as_percent_of_the_mean_size": 3.6, "mean_absolute_difference_in_changes_between_members_as_percent_of_their_mean_size": 1.4}, "RPBE against rev-vdW-DF2": {"on_each_member's_sign": {"agree": 2, "disagree": 0}, "on_each_pair's_order": {"agree": 1, "disagree": 0}, "mean_difference": -0.145, "mean_absolute_difference_as_percent_of_the_mean_size": 14.9, "mean_absolute_difference_in_changes_between_members_as_percent_of_their_mean_size": 1.4}}}, {"quantity": "the barrier, as the rise from the reactants to the highest of them, the top and the products, in eV", "methods_and_checks": ["Plane-wave PAW DFT. rev-vdW-DF2 made the structures and vibrations, from starts that learned potentials proposed, and r²SCAN+rVV10, optB88-vdW and RPBE are single points on those structures. optB88-vdW is close kin to rev-vdW-DF2, so their agreement shows little, and RPBE has no dispersion, so it binds large fragments too weakly. A star marks what is adsorbed. Each fragment is alone in its cell on a clean face, where a film that grows is crowded and rough. Energies are electronic, with no zero-point energy unless they say so. Against 15 barriers of small molecules on Ru, Rh, Ir and NiAl, derived from measurements (three are those of functionals that match molecular beams, one of them RPBE), the mean absolute error was 0.41 eV (46% of the mean size) in rev-vdW-DF2, 0.50 (55%) in r²SCAN+rVV10, 0.35 (39%) in optB88-vdW and 0.16 (18%) in RPBE. On average rev-vdW-DF2 put the 7 from the gas 0.56 eV (77%) too low, the 5 splittings on the surface 0.29 eV (31%) too low and the 3 recombinations 0.28 eV (22%) too high. In rev-vdW-DF2, 29 differences between them of over 0.2 eV (0.87 on average) were 58% off, and 86% had the right sign. So rev-vdW-DF2 missed our pass mark (0.2 eV and 25%, with differences under 50% off and 85% right in sign). RPBE met it. Trends between faces are barely tested. No measured case had a halogen, a precursor or a large ligand, or was on Mo or a silicide. In all 26 whole reactions that were checked against tabulated enthalpies (of metal halides, carbonyls and RuO₄), all four methods put the way from the gaseous precursor to the film too far uphill, by a mean 1.6 to 1.9 eV a molecule (47% to 57% of the mean size). Their spread doesn't show this error, and how it's shared among the steps is unknown."], "members": [{"member": "Mo(110)", "note": "MoO2I* is 0.47 eV higher in rev-vdW-DF2 in the lowest pose found with no bond past the usual limit.", "rev-vdW-DF2": 1.06, "r²SCAN+rVV10": 1.16, "optB88-vdW": 1.05, "RPBE": 1.04}, {"member": "Mo(321)", "note": "On the lowest proposed path DFT couldn't converge this step's saddle, so the barrier is only an estimate, which may be too high or too low.", "rev-vdW-DF2": 1.33, "r²SCAN+rVV10": 1.46, "optB88-vdW": 1.29, "RPBE": 1.19}], "agreement": {"margin": 0.05, "all methods but RPBE": {"on_each_member's_sign": {"agree": 2, "disagree": 0}, "on_each_pair's_order": {"agree": 1, "disagree": 0}}, "all methods": {"on_each_member's_sign": {"agree": 2, "disagree": 0}, "on_each_pair's_order": {"agree": 1, "disagree": 0}}, "r²SCAN+rVV10 against rev-vdW-DF2": {"on_each_member's_sign": {"agree": 2, "disagree": 0}, "on_each_pair's_order": {"agree": 1, "disagree": 0}, "mean_difference": 0.115, "mean_absolute_difference_as_percent_of_the_mean_size": 9.6, "mean_absolute_difference_in_changes_between_members_as_percent_of_their_mean_size": 11.1}, "optB88-vdW against rev-vdW-DF2": {"on_each_member's_sign": {"agree": 2, "disagree": 0}, "on_each_pair's_order": {"agree": 1, "disagree": 0}, "mean_difference": -0.025, "mean_absolute_difference_as_percent_of_the_mean_size": 2.1, "mean_absolute_difference_in_changes_between_members_as_percent_of_their_mean_size": 11.1}, "RPBE against rev-vdW-DF2": {"on_each_member's_sign": {"agree": 2, "disagree": 0}, "on_each_pair's_order": {"agree": 1, "disagree": 0}, "mean_difference": -0.08, "mean_absolute_difference_as_percent_of_the_mean_size": 6.7, "mean_absolute_difference_in_changes_between_members_as_percent_of_their_mean_size": 44.4}}}]}